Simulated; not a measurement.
{"step": "H2* + Cl* → HCl* + H*", "face": "Al₃Sc(111)", "about": "Part of a network of reactions for the thermal atomic layer deposition of Al3Sc on itself. The slab was cut from the crystal at rev-vdW-DF2's lattice (a = 4.094 Å), and is 7.3 Å thick, with its lowest 50% of atoms held and Al and Sc outermost. In rev-vdW-DF2 it had the lowest surface energy of 9 endings of 5 low-index faces that aren't polar, each in its smallest cell, at chemical potentials midway between those of the film's equilibria with its two neighbouring solids. In rev-vdW-DF2's tests of this slab with Cl, CO and an adatom, a finer k-mesh than the energies' moved an energy of adsorption by up to 0.03 eV (2.3%), a wider cell (where the site was the same) by 0.04 eV (2.8%), and more held layers by 0.11 eV (7.6%), where the percentages are of those energies' mean size.", "method": "Plane-wave PAW DFT in our DFT code. rev-vdW-DF2 made the structures and vibrations, from starts that learned potentials proposed, and r²SCAN+rVV10, optB88-vdW and RPBE are single points on those structures. optB88-vdW is close kin to rev-vdW-DF2, so their agreement shows little, and RPBE has no dispersion, so it binds large fragments too weakly. A star marks what is adsorbed. Each fragment is alone in its cell on a clean face, where a film that grows is crowded and rough. Energies are electronic, with no zero-point energy unless they say so. The slab is Al48Sc16, with its lowest 32 atoms held, in a cell of 1.16 nm² by 25 Å, with a dipole correction. Its k-mesh is 2×2 shifted for structures and 3×3 shifted for energies, which are extrapolated from a Gaussian smearing of 0.2 eV. Each energy had a search for lower electronic states. rev-vdW-DF2's also tested for a magnet, and the other methods have spin only where it found one. Wavenumbers are with the slab held still, so by the reduced mass the stretch of a bond to one of its atoms is too low, by up to about half where that atom is much the lighter. Reactants and products are each at their lowest found, and apart, from runs that aren't among those timed here. For a metal complex that any cycle doses, a whole silane, H2, O2, O3 and N2O, that is only among the forms in which it lands from the gas. Atoms count as bonded within 1.22 times the sum of their covalent radii plus 0.1 Å, and hollows of different stacking aren't told apart.", "search": "The learned potential PET-MAD began 18 scans and 40 guesses with the bonds half made, and refined the lowest, which it also tried at 24 other places. Another learned potential climbed from 32 copies of the lowest tops. DFT tried 3 of the lowest paths, and a lower one may exist. Moves between sites and conformers are taken to be faster than the step. One calculator jumped between all these structures, which is the likely cause of any warning on its trajectory's energy.", "known_errors": ["Against 15 barriers of small molecules on Ru, Rh, Ir and NiAl, derived from measurements (three are those of functionals that match molecular beams, one of them RPBE), the mean absolute error was 0.41 eV (46% of the mean size) in rev-vdW-DF2, 0.50 (55%) in r²SCAN+rVV10, 0.35 (39%) in optB88-vdW and 0.16 (18%) in RPBE. On average rev-vdW-DF2 put the 7 from the gas 0.56 eV (77%) too low, the 5 splittings on the surface 0.29 eV (31%) too low and the 3 recombinations 0.28 eV (22%) too high. In rev-vdW-DF2, 29 differences between them of over 0.2 eV (0.87 on average) were 58% off, and 86% had the right sign. So rev-vdW-DF2 missed our pass mark (0.2 eV and 25%, with differences under 50% off and 85% right in sign). RPBE met it. Trends between faces are barely tested. No measured case had a halogen, a precursor or a large ligand, or was on Mo or a silicide.", "A random 162 steps were searched again on PET-MAD alone, about three times as hard and from another seed. In rev-vdW-DF2 its top was over 0.1 eV lower (about 14% of a typical barrier) in 24, and that much higher in 11. Only 10 of the lower ones were converged saddles that lead to the products, and those were at most 0.5 eV lower.", "As a test of the program alone, VASP made r²SCAN+rVV10 single points on the same structures for 1099 steps of smaller fragments without spin. Its barriers differed from our DFT code's by a mean 0.004 eV (0.6% of their mean size), and by at most 0.03."], "outcome": "The top is a saddle that was converged on DFT's forces, with a negative curvature along its mode. DFT relaxations from its two sides gave the structures before and after it. Those could stop at 0.05 eV/Å, so either may be a shelf and no true minimum.", "top_above_the_reactants_eV": {"rev-vdW-DF2": 1.35, "r²SCAN+rVV10": 1.35, "optB88-vdW": 1.4, "RPBE": 1.26, "range": "0.14 eV, 10% of their mean size (0.05 eV without RPBE)"}, "reaction_energy_eV": {"rev-vdW-DF2": 1.23, "r²SCAN+rVV10": 1.2, "optB88-vdW": 1.27, "RPBE": 1.09, "range": "0.18 eV, 15% of their mean size (0.07 eV without RPBE)", "signs": "agree"}, "rates": {"about": "By transition-state theory, at kT/h over the highest in free energy of the top and the two sides, with no tunnelling, diffusion or count of equivalent paths. Where two fragments meet, a constant is per site, and is to be multiplied by both coverages. The adsorbate's atoms vibrate harmonically on a rigid slab, with imaginary modes and those under 50 cm⁻¹ raised to that, which understates the entropy of what is loosely bound.", "°C": [200, 300, 400], "forward": {"rev-vdW-DF2_zero_point_change_to_the_top_eV": -0.1, "rev-vdW-DF2_prefactor_over_the_top_at_300_°C_per_s": "1.9e+12", "log10_rate_constant_per_s": {"rev-vdW-DF2": [-1.0, 1.3, 2.9], "r²SCAN+rVV10": [-1.0, 1.3, 2.9], "optB88-vdW": [-1.5, 0.9, 2.5], "RPBE": [0.0, 2.1, 3.6], "range": [1.5, 1.2, 1.1], "range_without_RPBE": [0.5, 0.4, 0.4]}}, "backward": {"rev-vdW-DF2_zero_point_change_to_the_top_eV": -0.07, "rev-vdW-DF2_prefactor_over_the_top_at_300_°C_per_s": "3.6e+11", "log10_rate_constant_per_s": {"rev-vdW-DF2": [11.0, 11.0, 11.1], "r²SCAN+rVV10": [10.7, 10.8, 10.9], "optB88-vdW": [10.8, 11.0, 11.0], "RPBE": [10.5, 10.7, 10.8], "range": [0.5, 0.3, 0.3], "range_without_RPBE": [0.3, 0.2, 0.2]}}}, "in_rev-vdW-DF2": {"apart": {"H2*": "H to 1 Sc (×2)", "Cl*": "Cl to 1 Al and 1 Sc", "HCl*": "Cl to 1 Sc", "H*": "H to 2 Al and 1 Sc"}, "along_the_path": {"before": {"eV_against_the_top_on_the_structures_mesh": -1.05, "parting_H1–H2_Å": 0.78, "forming_H1–Cl3_Å": 2.85, "bonded": "H to 1 Sc (×2); Cl to 2 Al and 1 Sc"}, "top": {"eV_against_the_top_on_the_structures_mesh": 0.0, "parting_H1–H2_Å": 1.11, "forming_H1–Cl3_Å": 1.5, "bonded": "H to 1 Sc; H to 1 Al and 1 Sc; Cl to 1 Sc"}, "after": {"eV_against_the_top_on_the_structures_mesh": -0.1, "parting_H1–H2_Å": 2.65, "forming_H1–Cl3_Å": 1.3, "bonded": "H to 2 Al and 1 Sc; Cl to 1 Sc"}}, "at_the_top": {"bonds_to_the_slab_Å": {"H1–Sc(s)": [2.18], "H2–Al(s)": [2.01], "H2–Sc(s)": [2.06], "Cl3–Sc(s)": [2.69]}, "own_bonds_Å": {"H1–Cl3": 1.5}, "bader_charge_e": -0.86, "bader_charges_e": {"H1": 0.25, "H2": -0.62, "Cl3": -0.49}, "work_function_eV": {"clean": 4.43, "with_it": 4.59}, "d_band_centre_of_the_bonded_atoms_when_clean_eV": 1.95, "largest_move_of_a_slab_atom_Å": 0.2, "wavenumbers_cm-1": "343i 45 117 225 233 723 802 1233 1324", "structure_Å": "H1 0.00 0.00 1.89; H2 0.62 0.33 1.02; Cl3 -1.14 -0.58 2.69; Sc(s) -0.97 -0.50 0.00; Al(s) 1.97 -0.61 -0.12"}}, "run_times": ["a search for a fragment's poses with the learned potential PET-MAD (66 atoms): 168 s on 16 vCPUs (AMD EPYC).", "a search for a step's saddles with the learned potential PET-MAD (67 atoms): 1,046 s on 16 vCPUs (AMD EPYC).", "rev-vdW-DF2 search for a saddle and its ends in our DFT code, with the learned potential PET-MAD choosing the steps, 2 runs (67 atoms): 342 to 547 s each on 16 vCPUs (AMD EPYC).", "rev-vdW-DF2 relaxation of a slab in our DFT code (64 atoms): 17 s on 16 vCPUs (AMD EPYC).", "rev-vdW-DF2 single point on a slab in our DFT code, with a search for lower electronic states, 3 runs (64 to 67 atoms): 14 to 237 s each on 16 vCPUs (AMD EPYC).", "r²SCAN+rVV10 single point on a slab in our DFT code, with a search for lower electronic states, 2 runs (64 to 67 atoms): 59 to 101 s each on 16 vCPUs (AMD EPYC).", "optB88-vdW single point on a slab in our DFT code, with a search for lower electronic states, 2 runs (64 to 67 atoms): 23 to 40 s each on 16 vCPUs (AMD EPYC).", "RPBE single point on a slab in our DFT code, with a search for lower electronic states, 2 runs (64 to 67 atoms): 12 to 23 s each on 16 vCPUs (AMD EPYC).", "searches for saddles and their ends with a learned potential, and not DFT (67 atoms): 18 s on one shared H100.", "rev-vdW-DF2 force constants of an adsorbate by finite differences in our DFT code (67 atoms): 185 s on 16 vCPUs (AMD EPYC)."]}